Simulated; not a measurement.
{"formula": "Ag6Ge2O7", "space_group": "P2_1", "property": "Bader charges", "method": {"name": "r²SCAN, with Bader's analysis of the density", "program": "our DFT code", "known_error": "In our tests on over 100 crystals, our DFT code's and VASP's mean charges of an element differed by 0.01 e in the median, and by about 0.3 e at most, in perchlorates, where our DFT code's match a calculation with all the electrons."}, "notes": ["Sites are numbered by element in the order of the structure's list, and are given only where an element's atoms differ by 0.05 e or more.", "A Bader charge is not an oxidation state: in a salt it's usually smaller, and in an alloy it also counts how the atoms share the space.", "Our own script averages the atoms' charges, and gives any maximum of the density on a bond between two like atoms of a non-metal or metalloid to those atoms.", "The remaining notes are on the crystal's structure and ground state.", "r²SCAN puts Cu's and Ag's filled d levels too high, so such a compound's gap is typically 0.8 to 1.5 eV too narrow, and can close."], "values": {"mean_charges_e": {"Ag": 0.6, "Ge": 2.41, "O": -1.2}, "charges_of_unlike_sites_e": {"Ag1": 0.58, "Ag2": 0.58, "Ag3": 0.6, "Ag4": 0.6, "Ag5": 0.62, "Ag6": 0.59, "Ag7": 0.57, "Ag8": 0.63, "Ag9": 0.61, "Ag10": 0.57, "Ag11": 0.63, "Ag12": 0.58, "O1": -1.2, "O2": -1.3, "O3": -1.2, "O4": -1.3, "O5": -1.2, "O6": -1.18, "O7": -1.2, "O8": -1.18, "O9": -1.18, "O10": -1.19, "O11": -1.17, "O12": -1.17, "O13": -1.17, "O14": -1.19}, "mean_basin_volumes_Å3": {"Ag": 18.6, "Ge": 7.7, "O": 13.0}}, "structure": {"cell": {"a": 5.397, "b": 10.104, "c": 15.996, "beta": 89.58}, "sites": [["Ag", "2a", 0.1785, 0, 0.4241], ["Ag", "2a", 0.2716, 0.8096, 0.5844], ["Ag", "2a", 0.2798, 0.5068, 0.178], ["Ag", "2a", 0.2787, 0.0493, 0.2055], ["Ag", "2a", 0.2582, 0.3035, 0.8479], ["Ag", "2a", 0.2795, 0.0194, 0.9234], ["Ag", "2a", 0.2974, 0.8484, 0.0734], ["Ag", "2a", 0.2802, 0.0207, 0.6958], ["Ag", "2a", 0.3023, 0.2921, 0.0511], ["Ag", "2a", 0.2981, 0.3018, 0.3123], ["Ag", "2a", 0.2982, 0.2495, 0.5143], ["Ag", "2a", 0.3089, 0.5159, 0.6735], ["Ge", "2a", 0.2234, 0.7596, 0.8045], ["Ge", "2a", 0.2294, 0.5756, 0.9702], ["Ge", "2a", 0.2446, 0.5551, 0.4351], ["Ge", "2a", 0.289, 0.772, 0.2957], ["O", "2a", 0.0825, 0.8715, 0.2412], ["O", "2a", 0.0907, 0.677, 0.8917], ["O", "2a", 0.107, 0.6891, 0.7137], ["O", "2a", 0.1165, 0.6455, 0.3494], ["O", "2a", 0.1221, 0.6177, 0.528], ["O", "2a", 0.1118, 0.4155, 0.9554], ["O", "2a", 0.1348, 0.6399, 0.0662], ["O", "2a", 0.1286, 0.9262, 0.8119], ["O", "2a", 0.1431, 0.3902, 0.4236], ["O", "2a", 0.4308, 0.0596, 0.5683], ["O", "2a", 0.447, 0.8631, 0.3742], ["O", "2a", 0.4455, 0.0708, 0.0427], ["O", "2a", 0.4497, 0.2494, 0.1895], ["O", "2a", 0.5008, 0.6879, 0.2311]], "relaxed_in": "r²SCAN", "starting_structure": "a calculated one from the Materials Project"}, "ground_state": {"method": "r²SCAN", "program": "our DFT code", "energy_above_hull_meV_per_atom": 17, "magnetic_order": "none"}, "run_times": {"this_property": ["Our DFT code, r²SCAN single point with Bader charges (60 atoms, 48 k-points): 1.9 min on 16 vCPUs (AMD EPYC)."]}}